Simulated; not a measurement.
{"formula": "LaInF6", "space_group": "Fm-3m", "property": "Seebeck coefficient against doping and temperature", "of": {"carriers": "electrons"}, "method": {"name": "Boltzmann equation at a constant relaxation time, on HSE06's bands with spin–orbit coupling", "program": "The DFT code and BoltzTraP2 26.3.1", "known_error": "In our only tests with gaps over 1 eV in r²SCAN, on three oxides and TiCoSb, whose gaps reach 2.2 eV, it fell short of all 14 measured coefficients, typically by a third. Our tests had bands that were fitted to HSE06's levels at fewer k-points."}, "notes": ["Each mass is that of one parabolic band with as many electrons and the same conductivity or Seebeck coefficient.", "While one sign of carrier conducts, the coefficient depends on how the relaxation time changes with energy, and not on its length. The second set of values has scattering in proportion to the density of states, which in doped crystals missed measurements by more, nearly always falling short, and sometimes had the wrong sign.", "The highest power factor is sought among the dopings of 10¹⁷ to 10²¹ per cm³ that give the coefficient the carriers' own sign, and leave the Fermi level within 0.5 eV of the gap.", "Doping only moves the Fermi level in the static crystal's bands, which is crude at 10²¹ per cm³. Phonon drag and polarons are left out, and whether the crystal can be so doped or so heated isn't calculated.", "The remaining notes are on the crystal's structure and ground state.", "The gap of a halide in r²SCAN is typically 25 to 35% too narrow, by our tests."], "structure": {"cell": {"a": 8.814}, "sites": [["La", "4a", 0, 0, 0], ["In", "4b", 0.5, 0.5, 0.5], ["F", "24e", 0.2644, 0, 0]], "relaxed_in": "r²SCAN", "starting_structure": "a calculated one from the Alexandria database"}, "values": {"net_doping_per_cm3": [1e+18, 1e+19, 1e+20, 1e+21], "seebeck_coefficient_microvolt_per_K": {"300 K": [-445, -251, -91, -21], "600 K": [-535, -338, -156, -43], "900 K": [-589, -391, -202, -66]}, "seebeck_coefficient_with_scattering_by_density_of_states_microvolt_per_K": {"300 K": [-399, -208, -61, -4], "600 K": [-487, -291, -114, -6], "900 K": [-537, -340, -153, -11]}, "conductivity_over_relaxation_time_1e18_per_ohm_m_s": {"300 K": [0.04, 0.4, 3.9, 31], "600 K": [0.039, 0.39, 3.8, 30], "900 K": [0.037, 0.37, 3.6, 29]}, "fermi_level_above_the_conduction_band_bottom_eV": {"300 K": [-0.07, 0.0, 0.11, 0.46], "600 K": [-0.19, -0.07, 0.09, 0.46], "900 K": [-0.34, -0.16, 0.05, 0.44]}, "conductivity_mass_in_electron_masses": {"300 K": [0.7, 0.7, 0.73, 0.92], "600 K": [0.73, 0.73, 0.75, 0.94], "900 K": [0.76, 0.76, 0.78, 0.99]}, "seebeck_mass_in_electron_masses": {"300 K": [0.68, 0.69, 0.69, 0.7], "600 K": [0.69, 0.69, 0.7, 0.73], "900 K": [0.7, 0.7, 0.7, 0.76]}, "highest_power_factor_over_relaxation_time_1e10_W_per_m_K2_s": {"300 K": 3.4, "600 K": 9.3, "900 K": 16}, "doping_at_that_power_factor_per_cm3": {"300 K": 5e+19, "600 K": 1e+20, "900 K": 2e+20}, "seebeck_coefficient_at_that_power_factor_microvolt_per_K": {"300 K": -134, "600 K": -135, "900 K": -142}, "gap_of_these_bands_eV": 8.07}, "ground_state": {"method": "r²SCAN", "program": "dft", "energy_above_hull_meV_per_atom": 93, "magnetic_order": "none"}, "notes_on_the_results": {"notes": ["HSE06's levels were calculated at every k-point. A rough fit to them, from r²SCAN's bands, served only to choose the first of those k-points.", "The bands have a gap of 8.07 eV, against a gap of 6.85 eV in r²SCAN with spin–orbit coupling. HSE06 places f bands only roughly, so these results would be unreliable if the narrow f bands of La lay near a band edge, which this calculation doesn't tell.", "Within 0.3 eV of their bottom, the conduction bands have minima at Γ (one valley).", "The sums count the calculated bands' states within 1.2 eV of the band edges, with BoltzTraP2's limit on the Fermi function's argument (fd._FD_XMAX) set to 60. For the second set, our script finds the mean squared velocity at each energy in bins of 0.005 meV, on up to eight randomly shifted k-meshes.", "BoltzTraP2 interpolated the bands from 40 k-points that symmetry leaves distinct, and misses further points near the edges by about 3 meV. As a check, the sums were repeated with those further points in the interpolation, with other random shifts. That changes the given tables of Seebeck coefficients and conductivities by 1% or less, with a coefficient's size taken as at least 86 μV/K and at most 500."]}, "run_times": {"this_property": ["r²SCAN+SOC single point with band energies, 4 runs (8 atoms, 4×4×4 k-mesh): from 7 s (bands at 2 k-points) to 13 s (bands at 7 k-points) on 4 vCPUs, summing to 36 s.", "r²SCAN+SOC single point with band energies (8 atoms, 4×4×4 k-mesh, bands at 58 k-points): 10 s on 16 vCPUs (AMD EPYC).", "Gaussian-process model of a hybrid's correction to the bands, 4 runs: 1 to 2 s each on 4 vCPUs (AMD EPYC), summing to 7 s.", "HSE06+SOC single point with band energies, 3 runs (8 atoms, 3×3×3 k-mesh, light settings): from 22 s (bands at 3 k-points) to 53 s (bands at 28 k-points) on 16 vCPUs (AMD EPYC), summing to 99 s.", "HSE06+SOC single point with band energies, 2 runs (8 atoms, 3×3×3 k-mesh, light settings): 20 s (bands at 2 k-points) and 2.4 min (bands at 81 k-points) on 16 vCPUs (Intel Xeon).", "BoltzTraP2, band interpolation and Boltzmann transport, 2 runs (8 atoms, 14 bands): 30 s (40 irreducible k-points) and 33 s (80 irreducible k-points) on 4 vCPUs (AMD EPYC).", "BoltzTraP2, band interpolation and search for valleys (8 atoms, 14 bands, 40 irreducible k-points): 3 s on 4 vCPUs (AMD EPYC).", "Together these used 81 vCPU-minutes."]}}